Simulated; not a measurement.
{"formula": "BaSbS2F", "space_group": "P-1", "property": "electric field gradients and quadrupole couplings", "method": {"name": "r²SCAN+rVV10", "program": "dft", "known_error": "In our tests on 74 crystals, 83 quadrupole couplings of various elements lay typically 10% from the measured ones, and within 25% four times in five, though small ones can be far off."}, "notes": ["The gradients are for atoms at rest. Vzz is the tensor's principal value of largest size. A coupling is the size of eQVzz/h, for the isotope's tabulated quadrupole moment Q (Stone, IAEA, INDC(NDS)-0833, 2021). A site's number counts its element's sites in the structure's order.", "Spin–orbit coupling is left out, which can move the gradients at and beside Sb. In our tests it moved some heavy elements' by next to nothing, and Bi's in Bi₂Se₃ by over half.", "The remaining notes are on the crystal's structure and ground state.", "The gap in r²SCAN+rVV10 is typically 20 to 30% too narrow, by our tests."], "caution": "Some of these results are doubtful; see the notes after them.", "structure": {"cell": {"a": 6.045, "b": 6.194, "c": 13.457, "alpha": 85.16, "beta": 85.74, "gamma": 89.75}, "sites": [["Ba", "2i", 0.2292, 0.4756, 0.114], ["Ba", "2i", 0.2707, 0.0167, 0.8872], ["Sb", "2i", 0.2359, 0.9694, 0.373], ["Sb", "2i", 0.2686, 0.6163, 0.6259], ["S", "2i", 0.1485, 0.361, 0.3804], ["S", "2i", 0.2156, 0.9569, 0.1981], ["S", "2i", 0.2841, 0.5282, 0.8001], ["S", "2i", 0.3454, 1.012, 0.628], ["F", "2i", -0.0001, 0.7504, 0.0013], ["F", "2i", 0.4999, 0.2532, 0.9983]], "relaxed_in": "r²SCAN+rVV10", "starting_structure": "a guess, made by putting other elements into another crystal's structure, and relaxing or resizing it with learned potentials"}, "values": {"sites": {"Ba1": {"Vzz_1e21_V_per_m2": 4.52, "asymmetry": 0.25, "isotope": "137Ba", "quadrupole_coupling_size_MHz": 25.8, "highest_NQR_line_MHz": 13.0}, "Ba2": {"Vzz_1e21_V_per_m2": 3.8, "asymmetry": 0.45, "isotope": "137Ba", "quadrupole_coupling_size_MHz": 21.7, "highest_NQR_line_MHz": 11.2}, "Sb1": {"Vzz_1e21_V_per_m2": -30.2, "asymmetry": 0.37, "Vzz_axis": "at 38° to its shortest bond (to S)", "isotope": "121Sb", "quadrupole_coupling_size_MHz": 396, "highest_NQR_line_MHz": 116}, "Sb2": {"Vzz_1e21_V_per_m2": -30.4, "asymmetry": 0.39, "Vzz_axis": "at 36° to its shortest bond (to S)", "isotope": "121Sb", "quadrupole_coupling_size_MHz": 399, "highest_NQR_line_MHz": 116}, "S1": {"Vzz_1e21_V_per_m2": -16.3, "asymmetry": 0.5, "isotope": "33S", "quadrupole_coupling_size_MHz": 27.3, "highest_NQR_line_MHz": 14.2}, "S2": {"Vzz_1e21_V_per_m2": 13.6, "asymmetry": 0.03, "isotope": "33S", "quadrupole_coupling_size_MHz": 22.8, "highest_NQR_line_MHz": 11.4}, "S3": {"Vzz_1e21_V_per_m2": 13.7, "asymmetry": 0.05, "isotope": "33S", "quadrupole_coupling_size_MHz": 23.0, "highest_NQR_line_MHz": 11.5}, "S4": {"Vzz_1e21_V_per_m2": -15.8, "asymmetry": 0.47, "isotope": "33S", "quadrupole_coupling_size_MHz": 26.4, "highest_NQR_line_MHz": 13.7}, "F1": {"Vzz_1e21_V_per_m2": -0.43, "asymmetry": 0.9}, "F2": {"Vzz_1e21_V_per_m2": -0.43, "asymmetry": 0.92}}}, "ground_state": {"method": "r²SCAN+rVV10", "program": "dft", "energy_above_hull_meV_per_atom": 0, "magnetic_order": "none"}, "notes_on_the_results": {"notes": ["By Löwdin's projections, Sb1's p orbital along the axis of Vzz holds 1.02 electrons, and the two across it 0.73 each on average; Sb2's p orbital along the axis of Vzz holds 1.01 electrons, and the two across it 0.73 each on average. These counts move charge from anions to cations, so they compare only between sites with like neighbours, and to about 0.03 electron. In our tests such counts followed large changes of a gradient, but not always those of about 10%.", "Where the asymmetry is near 1, Vzz's sign and axis say little."]}, "run_times": {"this_property": ["r²SCAN+rVV10 single point with electric field gradients (20 atoms, 96 k-points): 25 s on 16 vCPUs (AMD EPYC).", "r²SCAN+rVV10 single point (20 atoms, 96 k-points): 30 s on 16 vCPUs (AMD EPYC).", "Together these used 15 vCPU-minutes."]}}